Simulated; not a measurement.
{"formula": "CoNi6Al", "space_group": "P4/mmm", "property": "magnetic ground state among collinear orders", "method": {"name": "r²SCAN", "program": "dft", "known_error": "On metals of V to Ni other than oxides and halides in our tests, it told rightly whether a magnet has a net moment or is an antiferromagnet in 82 of 96, made strong magnets' net moments 14% too large on average, and gave moments to 13 of 22 that have no magnetic order. Its competing phases and elements may have used any of our builds. Put on one zero, their energies agreed within 0.13 meV per atom in nine of ten, but about one magnetic run in fifty ended in another state."}, "notes": ["The moments are spins alone, and a site's is that within a sphere whose radius is about 0.4 of its atom's shortest bond.", "A label such as Ni1 counts that element's sites, in the structure's order.", "Moments that are too large can reverse the polarisation's sign, as they do in iron.", "r²SCAN puts the magnetic metals Cr, Fe and Co too low in energy beside many of their compounds, so one that has been made can seem unstable, most of all where that element is among its competing phases.", "In our tests r²SCAN made most magnetic metals' net moments too large, a few by over half. A weak moment can be several times too large, and even a large one may not be real."], "caution": "Some of these results are doubtful; see the notes after them.", "structure": {"cell": {"a": 3.499, "c": 7.061}, "sites": [["Co", "1a", 0, 0, 0], ["Ni", "1c", 0.5, 0.5, 0], ["Ni", "1d", 0.5, 0.5, 0.5], ["Ni", "4i", 0, 0.5, 0.2461], ["Al", "1b", 0, 0, 0.5]], "relaxed_in": "r²SCAN", "starting_structure": "a calculated one from the Materials Project"}, "values": {"magnetic_order": "ferromagnetic", "kind_of_order_is_decided_in_this_method": true, "net_moment_μB_per_formula_unit": 5.31, "magnetisation_T": 0.72, "site_moments_μB": {"Co": 2.1, "Ni1": 0.79, "Ni2": 0.46, "Ni3": 0.63, "Al": -0.04}, "spin_polarisation_at_fermi_level_percent": -63, "list_of_orders": [{"order": "parallel spins with another filling of the orbitals", "energy_meV_per_magnetic_atom": -9.2}, {"order": "spins opposed in none of the Co–Ni1 pairs at 2.47 Å, none of the Co–Co pairs at 3.50 Å and half at 7.07 Å", "energy_meV_per_magnetic_atom": -0.1}, {"order": "parallel spins", "energy_meV_per_magnetic_atom": 0}]}, "ground_state": {"method": "r²SCAN", "program": "dft", "energy_above_hull_meV_per_atom": 14}, "notes_on_the_results": {"notes": ["By their coarse meshes of k-points, the list's energies can be several meV off.", "The polarisation is averaged over about 0.1 eV, and is negative since it favours the minority spin.", "This is the lowest state found from 13 collinear starts. The list's distances and energies, per magnetic atom, are from rougher runs with fewer k-points, on the structure relaxed from parallel spins. With the two compared states relaxed and with the full k-points, the best other state of short period (spins opposed in none of the Co–Ni1 pairs at 2.47 Å, none of Co–Co at 3.50 Å and all at 7.07 Å) lies 16.7 meV per magnetic atom higher. An order that turns over less often, as with two layers up and two down, or unevenly, as with one spin in four, lies closer to parallel spins, at +9.9 meV per magnetic atom with the full k-points, but isn't counted as the best other state. The list leaves out further states, from +9.9 up. The atoms that count as magnetic here are all of the Co and 5/6 of the Ni."]}}